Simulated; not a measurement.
{"formula": "BaZrO3", "space_group": "R-3c", "property": "Seebeck coefficient against doping and temperature", "of": {"carriers": "electrons"}, "method": {"name": "Boltzmann equation at a constant relaxation time, on HSE06's bands with spin–orbit coupling, as our own script fitted them to its levels and r²SCAN's", "program": "The DFT code and BoltzTraP2 26.3.1", "known_error": "In our only tests with gaps over 1 eV in r²SCAN, on three oxides and TiCoSb, whose gaps reach 2.2 eV, it fell short of all 14 measured coefficients, typically by a third."}, "notes": ["BoltzTraP2 interpolated the bands from 205 k-points that symmetry leaves distinct, and misses further points near the edges by about 1 meV.", "Each mass is that of one parabolic band with as many electrons and the same conductivity or Seebeck coefficient.", "The values without an axis are for grains of all orientations side by side.", "While one sign of carrier conducts, the coefficient depends on how the relaxation time changes with energy, and not on its length. The second set of values has scattering in proportion to the density of states, which in doped crystals missed measurements by more, nearly always falling short, and sometimes had the wrong sign.", "Doping only moves the Fermi level in the static crystal's bands, which is crude at 10²¹ per cm³. Phonon drag and polarons are left out, and whether the crystal can be so doped or so heated isn't calculated.", "The remaining notes are on the crystal's structure and ground state.", "The gap in r²SCAN is typically 20 to 30% too narrow, by our tests."], "caution": "Some of these results are doubtful; see the notes after them.", "values": {"net_doping_per_cm3": [1e+18, 1e+19, 1e+20, 1e+21], "seebeck_coefficient_microvolt_per_K": {"300 K": [-518, -324, -154, -47], "600 K": [-628, -430, -241, -92], "900 K": [-689, -491, -297, -129]}, "seebeck_coefficient_with_scattering_by_density_of_states_microvolt_per_K": {"300 K": [-443, -252, -101, -25], "600 K": [-556, -359, -178, -52], "900 K": [-619, -421, -231, -80]}, "seebeck_coefficient_by_axis_microvolt_per_K": {"a": {"300 K": [-518, -324, -154, -47], "600 K": [-628, -430, -241, -92], "900 K": [-689, -491, -297, -129]}, "c": {"300 K": [-518, -324, -154, -47], "600 K": [-627, -430, -240, -91], "900 K": [-688, -490, -296, -129]}}, "conductivity_over_relaxation_time_1e18_per_ohm_m_s": {"300 K": [0.048, 0.47, 4.7, 47], "600 K": [0.047, 0.47, 4.8, 47], "900 K": [0.047, 0.47, 4.7, 46]}, "conductivity_over_relaxation_time_by_axis_1e18_per_ohm_m_s": {"a": {"300 K": [0.047, 0.47, 4.7, 47], "600 K": [0.047, 0.47, 4.7, 47], "900 K": [0.047, 0.47, 4.7, 46]}, "c": {"300 K": [0.048, 0.48, 4.8, 47], "600 K": [0.048, 0.48, 4.8, 47], "900 K": [0.047, 0.47, 4.7, 46]}}, "fermi_level_above_the_conduction_band_bottom_eV": {"300 K": [-0.08, -0.02, 0.06, 0.26], "600 K": [-0.23, -0.11, 0.02, 0.25], "900 K": [-0.4, -0.23, -0.04, 0.23]}, "conductivity_mass_in_electron_masses": {"300 K": [0.59, 0.59, 0.6, 0.6], "600 K": [0.59, 0.59, 0.59, 0.6], "900 K": [0.6, 0.6, 0.6, 0.61]}, "seebeck_mass_in_electron_masses": {"300 K": [1.2, 1.2, 1.4, 1.6], "600 K": [1.4, 1.4, 1.5, 1.6], "900 K": [1.5, 1.5, 1.5, 1.6]}, "highest_power_factor_over_relaxation_time_1e10_W_per_m_K2_s": {"300 K": 12, "600 K": 39, "900 K": 76}, "doping_at_that_power_factor_per_cm3": {"300 K": 3e+20, "600 K": 7e+20, "900 K": 1e+21}, "seebeck_coefficient_at_that_power_factor_microvolt_per_K": {"300 K": -102, "600 K": -107, "900 K": -129}, "gap_of_these_bands_eV": 4.67}, "structure": {"cell": {"a": 5.947, "c": 14.564}, "sites": [["Ba", "6a", 0, 0, 0.25], ["Zr", "6b", 0, 0, 0], ["O", "18e", 0.4921, 0, 0.25]], "relaxed_in": "r²SCAN", "starting_structure": "a calculated one from the Open Quantum Materials Database"}, "ground_state": {"method": "r²SCAN", "program": "dft", "energy_above_hull_meV_per_atom": 0, "magnetic_order": "none"}, "notes_on_the_results": {"notes": ["The bands are r²SCAN's, corrected by a fit to HSE06's own levels at 54 k-points. Near the edges the fit misses a point that is left out of it by about 3 meV, on average.", "The bands have a gap of 4.67 eV, against a gap of 3.71 eV in r²SCAN with spin–orbit coupling.", "Within 0.3 eV of their bottom, the conduction bands have minima at Γ (one valley, shared by 2 bands) and at Γ (one valley, 0.08 eV higher).", "The highest power factor is sought among the dopings of 10¹⁷ to 10²¹ per cm³ that give the coefficient the carriers' own sign, and leave the Fermi level within 0.5 eV of the gap. At 900 K it is still rising at one of those limits.", "The remaining notes are on the crystal's structure and ground state.", "The crystal's structure is within 0.1 Å of space group Pm-3m."]}, "run_times": {"this_property": ["r²SCAN+SOC single point with band energies, 4 runs (10 atoms, 4×4×4 k-mesh): from 11 s (bands at 14 k-points) to 27 s (bands at 44 k-points) on 16 vCPUs (Intel Xeon), summing to 74 s.", "r²SCAN+SOC single point with band energies (10 atoms, 4×4×4 k-mesh, bands at 6 k-points): 27 s on 4 vCPUs (Intel Xeon).", "Gaussian-process model of a hybrid's correction to the bands, 3 runs: 1 to 2 s each on 4 vCPUs (AMD EPYC), summing to 5 s.", "HSE06+SOC single point with band energies, 2 runs (10 atoms, 3×3×3 k-mesh, light settings): 87 s (bands at 20 k-points) and 99 s (bands at 28 k-points) on 16 vCPUs (Intel Xeon).", "BoltzTraP2, band interpolation and Boltzmann transport (10 atoms, 12 bands, 205 irreducible k-points): 7 s on 4 vCPUs (AMD EPYC).", "BoltzTraP2, band interpolation and search for valleys (10 atoms, 12 bands, 205 irreducible k-points): 3 s on 4 vCPUs (AMD EPYC).", "Together these used 72 vCPU-minutes."]}}